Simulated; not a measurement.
{"formula": "Rb2K2HgBi2", "space_group": "R-3m", "property": "electric field gradients and quadrupole couplings", "method": {"name": "r²SCAN+rVV10", "program": "dft", "known_error": "These runs use's own PAW data, which differ from the ground state's."}, "notes": ["Spin–orbit coupling is left out, which can move the gradients at and beside Hg and Bi. In our tests it moved some heavy elements' by next to nothing, and Bi's in Bi₂Se₃ by over half.", "We haven't compared a gradient at Hg with measurement, so the known error doesn't cover it.", "The remaining notes are on the crystal's structure and ground state.", "The ground state's two gaps alone don't show whether spin–orbit coupling has inverted the bands.", "Without spin–orbit coupling, the gap in r²SCAN+rVV10 of a compound of Pb, Bi or Po can be far wider than the real one, as it is in PbTe and Bi₂Te₃.", "With spin–orbit coupling a gap in r²SCAN+rVV10 is usually too narrow, unless the bands are inverted, so it needn't be nearer the real one than the gap without."], "values": {"sites": {"Rb": {"Vzz_1e21_V_per_m2": 5.23, "asymmetry": 0.0, "isotope": "87Rb", "quadrupole_coupling_size_MHz": 16.9, "highest_NQR_line_MHz": 8.44}, "K": {"Vzz_1e21_V_per_m2": 0.88, "asymmetry": 0.0, "isotope": "39K", "quadrupole_coupling_size_MHz": 1.28, "highest_NQR_line_MHz": 0.64}, "Hg": {"Vzz_1e21_V_per_m2": -59.6, "asymmetry": 0.0, "isotope": "201Hg", "quadrupole_coupling_size_MHz": 557, "highest_NQR_line_MHz": 279}, "Bi": {"Vzz_1e21_V_per_m2": 58.7, "asymmetry": 0.0, "Vzz_axis": "along c (towards a neighbouring Hg)", "isotope": "209Bi", "quadrupole_coupling_size_MHz": 599, "highest_NQR_line_MHz": 99.9}}}, "structure": {"cell": {"a": 6.185, "c": 30.037}, "sites": [["Rb", "6c", 0, 0, 0.3806], ["K", "6c", 0, 0, 0.2085], ["Hg", "3a", 0, 0, 0], ["Bi", "6c", 0, 0, 0.0914]], "relaxed_in": "r²SCAN+rVV10", "starting_structure": "a calculated one from the Open Quantum Materials Database"}, "ground_state": {"method": "r²SCAN+rVV10", "program": "dft", "energy_above_hull_meV_per_atom": 5, "magnetic_order": "none"}, "notes_on_the_results": {"notes": ["The gradients are for atoms at rest. Vzz is the tensor's principal value of largest size. A coupling is the size of eQVzz/h, for the isotope's tabulated quadrupole moment Q (Stone, IAEA, INDC(NDS)-0833, 2021, and for Bi arXiv:2503.19488).", "By Löwdin's projections in the DFT code, Bi's p orbital along the axis of Vzz holds 1.27 electrons, and the two across it 1.63 each on average. These counts move charge from anions to cations, so they compare only between sites with like neighbours, and to about 0.03 electron. In our tests such counts followed large changes of a gradient, but not always those of about 10%."]}, "run_times": {"this_property": ["r²SCAN+rVV10 single point with electric field gradients (7 atoms, 108 k-points): 18 s on 4 vCPUs (Intel Xeon).", "r²SCAN+rVV10 single point (7 atoms, 108 k-points): 24 s on 4 vCPUs (Intel Xeon).", "Together these used 2.8 vCPU-minutes."]}}